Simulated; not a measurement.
{"fragment": "RhH(CO)4", "formula": "RhC4HO4", "covered_by": "O*, 16 in the cell, or 10.2 a nm²", "face": "Rh(111)", "about": "Part of a network of reactions for the thermal atomic layer deposition of Rh on itself. The slab was cut from the crystal at rev-vdW-DF2's lattice (a = 3.811 Å), and is 6.6 Å thick, with its lowest 50% of atoms held. In rev-vdW-DF2's tests of this slab with Cl, CO and an adatom, a finer k-mesh than the energies' moved an energy of adsorption by up to 0.01 eV (0.6%), a wider cell (where the site was the same) by 0.04 eV (2.1%), and more held layers by 0.06 eV (3.0%), where the percentages are of those energies' mean size. The clean slab has no moment in rev-vdW-DF2, but r²SCAN+rVV10 has a magnetic state that is 3 meV an atom lower, which isn't used.", "method": "Plane-wave PAW DFT in our DFT code. rev-vdW-DF2 made the structures and vibrations, from starts that learned potentials proposed, and r²SCAN+rVV10, optB88-vdW and RPBE are single points on those structures. optB88-vdW is close kin to rev-vdW-DF2, so their agreement shows little. RPBE has no dispersion, so it binds large fragments too weakly, to the slab and to each other. A star marks what is adsorbed. Energies are electronic, with no zero-point energy unless they say so. PET-MAD ran with D3 dispersion. The slab is Rh100, with its lowest 50 atoms held, in a cell of 1.57 nm² by 27.5 Å, with a dipole correction. Its k-mesh is 2×2 shifted for structures and 3×3 for energies, which are extrapolated from a Gaussian smearing of 0.2 eV. Each energy had a search for lower electronic states. rev-vdW-DF2's also tested for a magnet, and the other methods have spin only where it found one. In a bond or a structure the slab's atoms are marked (s) and the layer's (l), and z is from the slab's highest atom under the layer alone. Atoms count as bonded within 1.22 times the sum of their covalent radii plus 0.1 Å, and hollows of different stacking aren't told apart. Wavenumbers are with the slab held still, so by the reduced mass the stretch of a bond to one of its atoms is too low, by up to about half where that atom is much the lighter. The layer is held still too, so the stretch of a heavy atom's bond to one of its light atoms can be several times too low. The layer's copies are spectators, and whatever the equation names is added to them. Every structure has that same count, which stay whole on the slab but are arranged anew, and its energy is taken against the layer alone, as its own search arranged it, which needn't be the lowest way. What is added can squeeze the spectators into the rest of a small cell, which can cost more than on a wide face at this coverage. Only a metal atom that is added, bare or in a complex, may bond to spectators, and not if one of its ligands is their like. Any other bond to one counts as another species, and so as another step. Whether such a layer would form, or last at a process's temperature, isn't tested here.", "the_layer_alone_in_rev-vdW-DF2": {"copies_by_their_bonds": {"O to 3 Rh": 16}}, "known_errors": ["Against 9 binding energies of H, O and small molecules on Ru, Rh and Ir, derived from measurements, the mean absolute error was 0.33 eV (29% of the mean size) in rev-vdW-DF2, 0.49 (43%) in r²SCAN+rVV10, 0.33 (29%) in optB88-vdW and 0.29 (25%) in RPBE. In rev-vdW-DF2, all of them were too strong. RPBE's error is mostly that of NH₃ and two alkanes, which it binds too weakly or not at all. In rev-vdW-DF2, 7 differences between them of over 0.2 eV (0.61 on average) were 25% off, and 100% had the right sign. So rev-vdW-DF2 missed our pass mark (0.2 eV and 25%, with differences under 50% off and 85% right in sign). Trends between faces are barely tested. No measured case had a halogen, a precursor or a large ligand, or was on Mo or a compound.", "In all 26 whole reactions that were checked against tabulated enthalpies (of metal halides, carbonyls and RuO₄), all four methods put the way from the gaseous precursor to the film too far uphill, by a mean 1.6 to 1.9 eV a molecule (47% to 57% of the mean size). Their spread doesn't show this error, and how it's shared among the steps is unknown.", "That check is of clean faces. Among spectators only two values were checked, water's binding among O on Ru and CO's barrier to burning among O on Rh (with 0.44 of a layer, against the measured 0.5), and the mean absolute error was 0.18 eV (20% of the mean size) in rev-vdW-DF2, 0.33 (37%) in r²SCAN+rVV10, 0.18 (21%) in optB88-vdW and 0.27 (30%) in RPBE. These are too few for a pass.", "A lower arrangement may exist. A fragment that is no step's reactant has seldom had such a start.", "Of 161 random states and tops on covered faces, a search twice as long from another seed found one lower by over 0.1 eV for 29 (18%), by 1.12 eV at most, and only a higher one for 25. It found one for 1 of the 2 that had none.", "In 14 random cases with no spin in the narrower cells, VASP's r²SCAN+rVV10 gave the saddles' heights over their two ends within 0.008 eV of this program's on average (1.0% of their mean size), and 0.04 eV at worst."], "search": "The learned potential PET-MAD relaxed 56 starts, and then 32 changes to the lowest. The starts brought the free molecule down onto the layer or into a hole in it, or took its poses from the clean face, so a lower form may lie behind a barrier. Some were set aside, as it broke up (9 starts); it bonded to a spectator (2 starts); a spectator rose out of contact with the slab (1 start). Another learned potential relaxed the lowest again. DFT relaxed 5 of the proposed structures.", "reaction": "RhH(CO)4(g) → RhH(CO)4*", "its_energy_eV": {"covered": {"rev-vdW-DF2": -1.59, "r²SCAN+rVV10": -2.41, "optB88-vdW": -1.56, "RPBE": 0.51, "range": "2.92 eV, 192% of their mean size (0.85 eV without RPBE)", "signs": "differ, but only by RPBE's"}, "clean": {"rev-vdW-DF2": -3.74, "r²SCAN+rVV10": -4.4, "optB88-vdW": -3.64, "RPBE": -2.0}}, "rise_from_the_clean_face_eV": {"rev-vdW-DF2": 2.15, "r²SCAN+rVV10": 1.99, "optB88-vdW": 2.07, "RPBE": 2.51, "range": "0.52 eV, 24% of their mean size (0.16 eV without RPBE)", "signs": "agree"}, "entrance": "PET-MAD pressed the molecule through the layer onto the slab and lifted it off in several ways, and DFT relaxed only the highest point of the lowest one or two, with the height of its centre held and springs that keep its bonds from stretching far, which can raise it. A point whose layer then moved by over 0.8 Å is passed over, so the easiest way in may be lower. It lay 3.6 Å from the slab, and at -0.22 eV against the free molecule in rev-vdW-DF2. So no clear barrier over the gas was seen, but the potential may hide one further in.", "in_rev-vdW-DF2": {"bonded": "Rh to 3 Rh; C to 1 Rh (×2); H to 1 Rh", "bonded_on_the_clean_face": "Rh to 3 Rh; C to 1 Rh (×3); H to 3 Rh", "bonds_to_the_slab_Å": {"Rh1–Rh(s)": [2.79, 2.8, 2.81], "C6–Rh(s)": [1.95], "C8–Rh(s)": [1.94], "H10–Rh(s)": [1.72]}, "own_bonds_Å": {"Rh1–C2": 1.91, "C2–O3": 1.14, "Rh1–C4": 1.92, "C4–O5": 1.14, "Rh1–C6": 2.17, "C6–O7": 1.17, "Rh1–C8": 2.19, "C8–O9": 1.17, "Rh1–H10": 1.76}, "bader_charge_e": 0.02, "bader_charges_e": {"Rh1": 0.51, "C2": 1.04, "O3": -1.06, "C4": 1.06, "O5": -1.05, "C6": 0.88, "O7": -1.04, "C8": 0.88, "O9": -1.04}, "work_function_eV": {"the_layer_alone": 6.56, "with_it": 6.1}, "wavenumbers_cm-1": "37 39 50 72 83 91 92 95 121 192 235 271 335 338 349 357 364 382 385 396 406 435 503 522 1262 1386 1867 1873 2046 2089", "to_the_nearest_spectators_Å": ["H10–O(l) 2.68", "C6–O(l) 2.80", "C8–O(l) 2.80"], "structure_Å": "Rh1 0.00 0.00 2.22; C2 0.02 -1.18 3.71; O3 0.03 -1.90 4.60; C4 0.00 1.57 3.33; O5 0.00 2.49 4.01; C6 2.05 0.55 1.74; O7 2.83 0.55 2.60; C8 -2.06 0.57 1.74; O9 -2.84 0.56 2.61; H10 -0.04 -1.59 1.46; Rh(s) 0.00 -1.34 -0.25; Rh(s) -1.38 0.90 -0.04; Rh(s) 1.37 0.90 -0.05; O(l) -0.13 -4.25 1.10; O(l) 3.90 2.53 1.04; O(l) -3.92 2.53 1.02"}, "notes": ["Some of the clean face's values are from a cell of another width."], "doubts": ["Some of these results are doubtful; see the notes after them."], "notes_on_the_results": {"doubts": ["On PET-MAD 12 of 56 starts of RhH(CO)4* broke up, so it may split where it reaches the slab, as most of those starts put it in a ready hole in the layer. Its state is only the lowest that stayed whole.", "RhH(CO)4* on the clean face is 0.26 eV higher in rev-vdW-DF2 in the lowest pose found with no bond past the usual limit.", "In rev-vdW-DF2 3 of 5 starts of RhH(CO)4* on the clean face didn't stay as they were. The lowest of those became RhH(CO)3* + CO*, 0.46 eV below the given state, which may be short-lived.", "On PET-MAD 87 of 112 starts of RhH(CO)4* on the clean face broke up, so it may split as it lands. Its state is only the lowest that stayed whole."]}, "run_times": ["a search for a fragment's layers with the learned potential PET-MAD (133 atoms): 1,316 s on 16 vCPUs (AMD EPYC).", "anneals by molecular dynamics, and relaxations with a learned potential, and not DFT (116 atoms): 147 s on one shared H100.", "relaxations with a learned potential, and not DFT, 2 runs (116 to 126 atoms): 1 to 2 s each on one shared H100.", "rev-vdW-DF2 relaxation of a slab in our DFT code, 9 runs (116 to 126 atoms): 80 to 1,050 s each on 16 vCPUs (AMD EPYC).", "rev-vdW-DF2 single point on a slab in our DFT code, with a search for lower electronic states, 5 runs (116 to 126 atoms): 58 to 1,568 s each on 16 vCPUs (AMD EPYC, Intel Xeon).", "a search for a fragment's poses with the learned potential PET-MAD (110 atoms): 2,294 s on 16 vCPUs (AMD EPYC).", "a search for a fragment's poses among spectators with the learned potential PET-MAD (126 atoms): 801 s on 16 vCPUs (AMD EPYC).", "r²SCAN+rVV10 single point on a slab in our DFT code, with a search for lower electronic states, 3 runs (116 to 126 atoms): 560 to 1,049 s each on 16 vCPUs (AMD EPYC, Intel Xeon).", "optB88-vdW single point on a slab in our DFT code, with a search for lower electronic states, 3 runs (116 to 126 atoms): 154 to 259 s each on 16 vCPUs (AMD EPYC, Intel Xeon).", "RPBE single point on a slab in our DFT code, with a search for lower electronic states, 3 runs (116 to 126 atoms): 104 to 308 s each on 16 vCPUs (AMD EPYC, Intel Xeon).", "rev-vdW-DF2 force constants of an adsorbate by finite differences in our DFT code, 2 runs (126 atoms): 2,806 to 3,932 s each on 16 vCPUs (Intel Xeon).", "rev-vdW-DF2 relaxation with a molecule's height held in our DFT code, with the learned potential PET-MAD choosing the steps, 2 runs (126 atoms): 534 to 585 s each on 16 vCPUs (Intel Xeon)."]}